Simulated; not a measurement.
{"formula": "Co2(AsO4)Cl", "space_group": "P2_1/m", "property": "magnetic ordering temperature, exchange couplings and magnons", "method": {"name": "r²SCAN+U (U = 2.3 eV on Co) fit to collinear orders' energies, with a classical Monte Carlo", "program": "The DFT code and UppASD 6.0.2", "known_error": "On oxides and fluorides with a U it was mostly too low, and came within a quarter of the measured ordering temperature for 7 of 9 in our first test but only 1 of 11 in a second, where it gave 0.1 to 2 times the measured one, and it was far too high for a ferromagnetic iodide."}, "notes": ["These values belong to the calculated collinear order, which may well not be the real one, and another order would have others.", "The couplings are from the energies of collinear orders, with the relaxed crystal held. 35 runs were made, in cells of up to 32 atoms. The k-meshes have 24 to 48 points.", "The model leaves out anisotropy, which can hold a collinear order against a small gain.", "The Curie–Weiss temperature is much rougher than an ordering temperature, and can have the wrong sign where couplings compete.", "A coupling's neighbours are the number of such pairs that an atom of its first site has, on average.", "With the same couplings, quantum spins S would have mean-field and Curie–Weiss temperatures (S + 1)/S times as large as these classical ones.", "With a U the couplings and magnons may still be too strong. Classical spins order too low, which can hide that in the temperature.", "An element's sites are numbered as they come in the structure.", "The remaining notes are on the crystal's structure and ground state.", "In our tests on oxides, the gap in r²SCAN with a U missed measured ones by 0.5 eV on average, and was about as often too wide as too narrow.", "r²SCAN+U can choose the wrong magnetic order, or give one to a crystal that really has none."], "caution": "Some of these results are doubtful; see the notes after them.", "structure": {"cell": {"a": 4.979, "b": 6.672, "c": 6.791, "beta": 90.77}, "sites": [["Co", "2a", 0, 0, 0], ["Co", "2e", 0.3485, 0.25, 0.2649], ["As", "2e", 0.4928, 0.25, 0.7622], ["O", "2e", 0.2451, 0.25, 0.9396], ["O", "2e", 0.33, 0.25, 0.5494], ["O", "4f", 0.3079, 0.5468, 0.1989], ["Cl", "2e", 0.8352, 0.25, 0.2424]], "relaxed_in": "r²SCAN+U (U = 2.3 eV on Co)", "starting_structure": "a measured one from the Crystallography Open Database"}, "values": {"neel_temperature_K": null, "mean_field_temperature_K": null, "curie_weiss_temperature_K": -55, "model_keeps_the_order": false, "magnon_bandwidth_meV": null, "mean_spins_with_what_they_induce_μB": {"Co1": 3.0, "Co2": 3.0}, "chief_couplings": [{"pair": "Co1–Co1", "distance_Å": 3.34, "neighbours": 2, "spins": "parallel", "J_meV": -0.8}, {"pair": "Co1–Co1", "distance_Å": 4.98, "neighbours": 2, "spins": "opposed", "J_meV": 0.18}, {"pair": "Co1–Co1", "distance_Å": 5.99, "neighbours": 4, "spins": "opposed", "J_meV": -0.4}, {"pair": "Co1–Co2", "distance_Å": 4.09, "neighbours": 2, "spins": "parallel", "J_meV": 0.7}, {"pair": "Co1–Co2", "distance_Å": 5.56, "neighbours": 2, "spins": "parallel", "J_meV": -0.14}, {"pair": "Co1–Co2", "distance_Å": 6.15, "neighbours": 2, "spins": "opposed", "J_meV": -0.28}, {"pair": "Co2–Co2", "distance_Å": 4.85, "neighbours": 2, "spins": "parallel", "J_meV": 0.12}, {"pair": "Co2–Co2", "distance_Å": 4.98, "neighbours": 2, "spins": "opposed", "J_meV": -11.0}, {"pair": "Co2–Co2", "distance_Å": 5.15, "neighbours": 2, "spins": "opposed", "J_meV": 0.06}, {"pair": "Co2–Co2", "distance_Å": 6.67, "neighbours": 2, "spins": "parallel", "J_meV": -1.1}, {"pair": "Co2–Co2", "distance_Å": 6.79, "neighbours": 2, "spins": "opposed", "J_meV": -1.3}]}, "ground_state": {"method": "r²SCAN+U", "program": "dft", "energy_above_hull_meV_per_atom": 0, "magnetic_order": "antiferromagnetic"}, "notes_on_the_results": {"notes": ["They are fitted to E = −Σ J e·e over pairs of unit vectors, so a positive J favours parallel spins. There are 19 couplings, out to 7.3 Å, which take in those of longer bonds. Of the couplings, 8 are too small to tell from none, and taken as none. The fit has no separate term for one bond within that reach. The fit misses the energies by 0.05 meV per spin, where those energies span 14 meV per spin.", "All of one atom's couplings add up to: Co1 +1.35, Co2 +24.1 meV. In such a sum each counts as positive where it favours this order. In the model, parallel spins lie 13 meV per spin above this order, with the structure held.", "Cooled in UppASD, the model ends in a spiral or canted state, 1.3 meV per spin below this order. That gain is 17.2% of the cooled state's energy. In that state the Co1–Co1 pairs at 3.34 Å that are parallel in this order have a mean cosine of −0.91, and the Co2–Co2 pairs at 6.67 Å that are parallel in this order have a mean cosine of −1.00.", "In a classical Monte Carlo (UppASD) the cooled state orders at 53 K, against 105 K in mean field. Since that state isn't the collinear order that was calculated, neither of its temperatures is given as a value."]}, "run_times": {"this_property": ["r²SCAN+U single point, 33 runs (spin-polarised): from 15 s to 54 s (both of those: 32 atoms, 24 k-points) on 16 vCPUs (AMD EPYC), summing to 15 min.", "r²SCAN+U single point, 2 runs (16 atoms, 48 k-points, spin-polarised): 27 to 30 s each on 4 vCPUs (AMD EPYC).", "UppASD, classical Heisenberg Monte Carlo temperature scan with the model's ground state (8 spins and 60 couplings per cell, supercells of some thousands of spins): 34 s on 16 vCPUs (AMD EPYC).", "Together these used 4.3 vCPU-hours."]}}